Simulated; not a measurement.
{"formula": "Nb3Au", "space_group": "Pm-3n", "property": "sound speeds, the Debye temperature, and rough estimates of the thermal conductivity", "method": {"name": "Christoffel's equation for sound, starting from the crystal as relaxed in r²SCAN+D4", "program": "dft", "in_general": "The elastic constants, from strained cells in the ground state's own method, give the speeds and the Debye temperature. Cahill's model gives the conductivity of a glass, and Slack's formula a rough one for the crystal, with no scattering calculated and the anharmonicity guessed from Poisson's ratio. In our test on 51 measured crystals, with r²SCAN's elastic constants, Slack's was typically off by a factor of 2.6, either way. The ground state's own program gives the stresses. Our own scripts fit the elastic constants to them, and apply the published formulas."}, "structure": {"cell": {"a": 5.208}, "sites": [["Nb", "6c", 0.25, 0, 0.5], ["Au", "2a", 0, 0, 0]], "relaxed_in": "r²SCAN+D4", "starting_structure": "a measured one from the Crystallography Open Database"}, "values": {"longitudinal_sound_speed_of_a_polycrystal_in_km/s": null, "shear_sound_speed_of_a_polycrystal_in_km/s": null, "Debye_mean_of_the_sound_speeds_in_km/s": null, "highest_sound_speed_in_any_direction_in_km/s": null, "lowest_sound_speed_in_any_direction_in_km/s": null, "acoustic_impedance_of_a_polycrystal_in_MRayl": null, "Debye_temperature_from_the_elastic_constants_in_K": null, "least_lattice_thermal_conductivity_at_300_K_by_Cahill's_model_in_W/(m_K)": null, "lattice_thermal_conductivity_at_300_K_by_Slack's_formula_in_W/(m_K)": null}, "notes_on_the_results": {"notes": ["Sound, from the elastic constants by the DFT code's r²SCAN+D4: not settled. A strained cell lies 0.5 meV per atom higher than it would if its stress were linear in the strain, so the stresses give no reliable elastic constants. That can happen where a strain lets an open shell's orbitals or spins settle into another state, or where the crystal is near an instability."]}, "run_times": {"this_calculation": ["r²SCAN+D4 relaxation in a fixed cell for the elastic constants, 4 runs (8 atoms, 13×13×13 k-mesh, spin-polarised): from 20 s (1 step) to 4.8 min (5 steps) on 16 vCPUs, summing to 13 min.", "dftd4, D4 dispersion coefficients under strain (8 atoms): 2 s on 4 vCPUs (AMD EPYC).", "Together these used 3.4 vCPU-hours."]}}